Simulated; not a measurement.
{"formula": "Ga3O3(PO4)", "space_group": "R3m", "property": "spontaneous polarisation and its reversal", "method": {"name": "r²SCAN, by the Berry phase along a path from a relaxed non-polar structure, at 0 K", "program": "The DFT code, with our own scripts for that structure, the path, the branch and the barrier", "known_error": "The error of these figures isn't known, since our tests against measurement counted no such run."}, "notes": ["The search can miss a real ferroelectric, as in our tests it did NaNO₂, which reverses by turning its groups.", "The remaining notes are on the crystal's structure and ground state.", "The gap in r²SCAN is typically 20 to 30% too narrow, by our tests."], "caution": "Some of these results are doubtful; see the notes after them.", "values": {"spontaneous_polarisation_μC_per_cm2": null, "switching_barrier_upper_bound_meV_per_atom": null, "polar_well_depth_upper_bound_meV_per_atom": null, "ideal_switching_field_upper_bound_MV_per_cm": null}, "structure": {"cell": {"a": 7.904, "c": 6.739}, "sites": [["Ga", "9b", 0.1299, 0.8701, 0], ["P", "3a", 0, 0, 0.5894], ["O", "3a", 0, 0, 0.8238], ["O", "9b", 0.207, 0.793, 0.772], ["O", "9b", 0.2265, 0.7735, 0.1965]], "relaxed_in": "r²SCAN", "starting_structure": "a measured one from the Crystallography Open Database"}, "ground_state": {"method": "r²SCAN", "program": "dft", "energy_above_hull_meV_per_atom": 0, "magnetic_order": "none"}, "notes_on_the_results": {"notes": ["This run failed a check, so its figures are only in these notes, as calculated, and aren't given as values. The route that was found is so long and so high that it says little of the crystal's own polarisation.", "The polarisation came out as 10.9 μC/cm², along −c. The polarisation is the change from the reference, a non-polar structure halfway to the reversed crystal, on the one branch that the Berry phase follows over 10 points of a path from there to the crystal, which are interpolated and not relaxed. It is the charge that this route carries, and one that moves other atoms, or turns whole molecules, can give another size or the opposite sign.", "Relaxed with its symmetry held, the reference has space group R-3m, and came out 610 meV per atom above the crystal.", "With its own axes and origin, it has a = 6.896 Å and c = 7.703 Å, with Ga at 9d (0.5, 0, 0.5), P at 3b (0, 0, 0.5), O at 3a (0, 0, 0) and O at 18h (0.1192, 0.8808, 0.6158).", "From the reference to the crystal, the crystal's sites move along the polarisation by Ga −0.10, P +0.42, O1 −0.38, O2 +0.08 and O3 +0.04 Å, measured from the mean of the O atoms. The largest shift in any direction is 1.12 Å, of O.", "Barrier to reversal: at most 673 meV per atom, at 60% of the way from the crystal to the reference. The points between the two are interpolated and not relaxed, so the hump may be far smaller or absent on a better path, and another route could be easier. Without the hump, the barrier would be the reference's own height.", "No switching field is given, since that needs a clear barrier, and a polarisation that is sizeable and grows steadily all along the path.", "The path has a gap at every point that was calculated, and the reference's is 1.82 eV.", "The search found only far references, which take a large shear, or a shift of over 1.2 Å for some atom or 0.56 Å as a root mean square. A real crystal may well not switch by so long a route.", "A path with a barrier of over 300 meV per atom doesn't show that a field could reverse the crystal."]}, "run_times": {"this_property": ["r²SCAN relaxation, 2 runs (11 atoms): 11 s (96 k-points, 3 steps) and 17 s (84 k-points, 11 steps) on 4 vCPUs (AMD EPYC).", "r²SCAN relaxation (11 atoms, 500 k-points, 2 steps): 5 s on 16 vCPUs (AMD EPYC).", "r²SCAN single point with band energies, 2 runs (11 atoms, 108 k-points): 9 s (bands at 3 k-points) and 15 s (bands at 82 k-points) on 4 vCPUs (AMD EPYC).", "r²SCAN single point with Berry-phase polarisation, 10 runs (11 atoms, 7×7×7 k-mesh): 31 to 72 s each on 4 vCPUs (AMD EPYC), summing to 10 min.", "Together these used 45 vCPU-minutes."]}}